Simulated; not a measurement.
{"formula": "Cs2Hg2F7", "space_group": "P-1", "property": "Bader charges", "method": {"name": "r²SCAN, with Bader's analysis of the density", "program": "our DFT code", "known_error": "In our tests on over 100 crystals, our DFT code's and VASP's mean charges of an element differed by 0.01 e in the median, and by about 0.3 e at most, in perchlorates, where our DFT code's match a calculation with all the electrons."}, "notes": ["Sites are numbered by element in the order of the structure's list, and are given only where an element's atoms differ by 0.05 e or more.", "A Bader charge is not an oxidation state: in a salt it's usually smaller, and in an alloy it also counts how the atoms share the space.", "Our own script averages the atoms' charges, and gives any maximum of the density on a bond between two like atoms of a non-metal or metalloid to those atoms.", "The values leave out spin–orbit coupling.", "The remaining notes are on the crystal's structure and ground state.", "r²SCAN can choose the wrong magnetic order, or give one to a crystal that really has none."], "caution": "The crystal's structure or ground state is in some doubt; see the notes after the results.", "structure": {"cell": {"a": 4.818, "b": 6.972, "c": 7.374, "alpha": 109.05, "beta": 103.32, "gamma": 90.75}, "sites": [["Cs", "2i", 0.3431, 0.6116, 0.7905], ["Hg", "2i", 0.1776, 0.9775, 0.305], ["F", "1a", 0, 0, 0], ["F", "2i", 0.151, 0.6673, 0.1838], ["F", "2i", 0.2166, 0.2909, 0.4041], ["F", "2i", 0.2998, 0.9929, 0.6307]], "relaxed_in": "r²SCAN", "starting_structure": "a calculated one from the Alexandria database"}, "values": {"mean_charges_e": {"Cs": 0.94, "Hg": 1.43, "F": -0.68}, "charges_of_unlike_sites_e": {"F1": -0.64, "F2": -0.66, "F3": -0.68, "F4": -0.71}, "mean_basin_volumes_Å3": {"Cs": 36.3, "Hg": 17.8, "F": 16.7}}, "ground_state": {"method": "r²SCAN", "program": "our DFT code", "energy_above_hull_meV_per_atom": 22, "magnetic_order": "ferromagnetic", "kind_of_order_is_decided_in_this_method": false}, "notes_on_the_results": {"notes": ["The remaining notes are on the crystal's structure and ground state.", "Started from a learned potential's guess instead, DFT relaxes the crystal into another form, with space group C2/m and 20.00 Å³ per atom, which is 5 meV per atom lower.", "The magnetic order is undecided, since the lowest states are too close to rank with confidence.", "In r²SCAN, a gap as narrow as this crystal's is often half the real one, or less."]}, "run_times": {"this_property": ["Our DFT code, r²SCAN single point with Bader charges (11 atoms, 200 k-points, spin-polarised): 37 s on 16 vCPUs (Intel Xeon)."]}}